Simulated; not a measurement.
{"material": "amorphous SiO₂/largely crystalline HfO₂ with an oxide layer of 50% Tb and 50% Ti", "family": "dipole layers between amorphous silica and largely crystalline hafnia", "design": {"dopant": "Tb", "codopant": "Ti", "share": 50}, "added_cations_1e14_per_cm2": {"Tb": 3.63, "Ti": 3.63}, "method": "Learned potentials made this structure. NEP89 quenched the two films, and PET-MAD relaxed them, and then, with every mass set to 25 u, melted the middle of the stack at 5000 K, held it at 3200 K for 4.5 ps, cooled it to 1400 K in 9 ps and then to 100 K, and relaxed it. r²SCAN in our DFT code at 500 eV (PAW, Γ point, dipole correction) then relaxed it for up to 12 steps, towards 0.12 eV/Å. Atoms tagged 0 stayed where the potentials put them, and those tagged 2 moved as one body. The undoped stacks' and crystalline oxides' values were calculated beforehand in our DFT code, with the same PAW files. A threshold shift is the vacuum step of a blank, which is the same stack with a layer of HfO₂, less this stack's. The learned potential is poor for open 4f shells, so it melted Y in place of Tb, and only the DFT relaxation tells the two apart. There Tb is trivalent, with its 4f electrons held in the core, so their levels are left out of the gap.", "check_against_measurements": "This method missed its check: for six elements, differences between mean shifts were 0.32 V off, where 0.25 was allowed and predicting no change gives 0.44. That supports a large change's direction, and not its size. The other quantities are unchecked. No measured shift was compared for Tb. Measured with Ti alone, in other stacks: about +0.25 V for 1 nm of its oxide (Maeng et al., Applied Physics Letters 96, 082905, 2010).", "limits": "There is no silicon channel, gate metal or fixed charge, and the layer was put at the interface by hand. The potentials have no explicit long-range electrostatics. PET-MAD's energies favour large dipoles more than r²SCAN's do, so it probably exaggerates differences between layers. The slab's free faces can set its gap. The melt's height is fixed by an assumed volume for each oxide, which the added thickness mostly repeats.", "note": "This is one small glass. Its step scatters from glass to glass by 0.6 to 1.2 V, depending on the layer, so only the mean of many is a prediction. A state's shares are as our DFT code divides it among the atoms, and another division would give other shares.", "caution": "Some of these results are doubtful; see the notes after them.", "zero_of_the_shifts": "The blank only adds HfO₂ to HfO₂, which should shift nothing, yet its vacuum step lies 0.26 ± 0.05 V from that of the stack with no layer, for an unknown cause. So the zero of these shifts is unsure by about that much, and those from the blank were mostly more negative than the measured ones. This layer's mean shift is negative from the blank and positive from the stack with no layer, so the calculation doesn't show which way it moves a threshold.", "threshold_shift_of_all_cells_V": {"mean": -0.234, "standard_error": 0.068, "cells": 128, "mean_from_the_stack_with_no_layer": 0.031}, "r2SCAN": {"vacuum_step_hafnia_less_silica_eV": 0.063, "slab_gap_eV": 3.094, "highest_filled_state_shares": {"Si": 0.0, "O": 0.95, "Hf": 0.04, "Tb": 0.0, "Ti": 0.0}, "lowest_empty_state_shares": {"Si": 0.01, "O": 0.21, "Hf": 0.02, "Tb": 0.01, "Ti": 0.75}, "threshold_shift_V": -1.571, "largest_force_left_eV_per_angstrom": 0.118, "dopants": {"Tb": {"effective_coordination_number": 5.22, "oxygen_bond_angstrom": 2.281, "share_of_its_oxygens_on_Si": 0.41, "share_of_its_oxygens_on_Hf": 0.55}, "Ti": {"effective_coordination_number": 4.88, "oxygen_bond_angstrom": 1.911, "share_of_its_oxygens_on_Si": 0.16, "share_of_its_oxygens_on_Hf": 0.79}}, "Si_O_Si_bridges": 43, "oxygens_on_one_Si": 10, "O_O_bonds": 0}, "structure_from_the_learned_potentials": {"cell_angstrom": [10.5, 10.5, 29.0], "elements": "Si O O O O O O Si O Si O O Si O Si Si O O O O O O O Si O Si Si Si O Si O O Si O Si O O O Si Si O O O O O O Si Si O O O O O O Si Si O O O O O Si Si O O O O Si O Si O Si O Hf Hf O Hf Hf Hf O O Hf Hf O O Hf Hf O Hf O O O O O O O Hf O Hf Hf O O O Hf O O O O O O Hf O O Hf O O O Hf O O O Hf O O O Hf O Hf O O O O O O O Hf Hf O Hf Hf O O O O Tb O O Tb O O O Ti Ti O Ti Tb O O O O O O Ti Tb O O", "tags": "0001010101010001011001101010100111000001011010011110001100101100101111101222212122212212112121222111122122112211111112222221122111212121122121111111111111111111111111", "positions_angstrom": [[4.192, 7.309, 6.224], [10.113, 2.678, 6.9], [5.676, 0.878, 5.102], [3.975, 4.741, 12.16], [7.445, 2.252, 6.608], [3.575, 7.442, 11.83], [2.158, 2.069, 6.379], [6.328, 9.442, 11.192], [2.629, 6.923, 5.997], [7.579, 5.133, 13.824], [1.363, 6.406, 8.325], [1.153, 7.444, 12.912], [7.486, 5.762, 8.559], [6.693, 7.176, 8.446], [5.198, 10.013, 5.922], [8.463, 0.272, 9.752], [8.448, 8.192, 6.358], [7.716, 5.332, 10.097], [9.718, 10.292, 10.775], [10.499, 6.681, 5.957], [5.989, 3.708, 5.235], [3.331, 2.799, 10.641], [2.885, 8.963, 13.83], [3.377, 1.341, 7.175], [7.507, 3.525, 13.684], [1.363, 6.176, 6.697], [7.928, 2.163, 14.482], [5.959, 2.256, 5.985], [7.482, 8.544, 11.876], [1.162, 3.162, 7.061], [6.44, 9.789, 6.943], [1.742, 9.409, 11.273], [0.762, 5.914, 9.796], [4.738, 0.394, 14.735], [8.837, 1.728, 7.205], [5.156, 6.067, 5.865], [8.263, 9.516, 8.761], [6.666, 4.734, 7.605], [5.213, 7.354, 9.063], [3.609, 5.962, 11.166], [4.788, 8.552, 5.318], [5.286, 10.123, 12.258], [4.655, 6.086, 9.916], [4.737, 2.256, 7.085], [7.095, 0.303, 10.596], [1.644, 3.34, 8.616], [6.424, 5.077, 6.011], [5.429, 0.836, 13.332], [9.51, 2.006, 14.373], [2.247, 2.874, 13.099], [8.288, 5.469, 15.26], [8.926, 6.031, 7.875], [8.643, 1.626, 8.813], [3.774, 10.405, 6.591], [3.574, 3.149, 12.224], [9.078, 5.542, 10.946], [4.245, 7.67, 7.822], [7.83, 5.786, 5.51], [5.435, 8.641, 10.068], [1.404, 4.589, 6.374], [0.543, 0.388, 12.962], [0.717, 0.214, 11.396], [8.938, 6.659, 6.365], [8.978, 0.225, 6.593], [7.029, 0.97, 13.736], [2.813, 1.052, 8.672], [2.089, 5.718, 10.654], [2.231, 2.207, 9.647], [1.087, 1.505, 10.532], [2.39, 8.377, 12.398], [10.049, 6.91, 10.591], [8.029, 9.513, 7.151], [5.449, 6.834, 17.833], [9.528, 1.519, 23.471], [4.28, 9.352, 22.37], [0.781, 7.913, 23.894], [6.029, 1.517, 23.471], [0.702, 3.093, 18.618], [9.528, 6.768, 23.47], [4.315, 9.638, 20.223], [2.53, 8.236, 22.077], [7.778, 9.355, 22.373], [2.529, 6.765, 23.467], [4.185, 4.367, 19.962], [0.775, 5.472, 23.836], [0.779, 4.102, 22.368], [9.462, 5.727, 19.711], [7.774, 5.475, 23.843], [2.564, 0.652, 19.816], [0.726, 6.948, 19.981], [7.78, 2.667, 23.897], [9.831, 8.051, 14.566], [6.029, 2.988, 22.082], [6.148, 5.806, 13.99], [7.78, 7.916, 23.898], [4.278, 7.913, 23.896], [7.777, 4.105, 22.371], [0.78, 1.684, 20.126], [9.13, 7.035, 16.069], [6.03, 0.496, 19.801], [7.872, 9.597, 20.242], [2.529, 2.985, 22.076], [4.277, 2.664, 23.896], [0.991, 1.952, 14.362], [7.774, 0.226, 23.846], [9.517, 0.266, 21.886], [4.299, 6.908, 20.084], [4.803, 2.228, 12.765], [0.781, 2.664, 23.895], [2.524, 0.261, 21.885], [2.49, 5.863, 19.79], [1.971, 4.756, 18.104], [2.086, 0.813, 15.512], [4.356, 3.028, 18.346], [7.732, 1.603, 19.791], [2.513, 2.144, 18.297], [6.233, 9.482, 18.407], [0.779, 9.352, 22.369], [9.527, 8.24, 22.082], [6.024, 0.264, 21.886], [0.775, 0.222, 23.838], [4.279, 4.102, 22.369], [2.525, 5.511, 21.884], [2.557, 7.263, 18.265], [9.648, 7.195, 18.037], [6.029, 6.765, 23.47], [6.023, 5.514, 21.884], [5.958, 5.701, 19.597], [0.783, 9.64, 20.239], [1.116, 3.4, 15.836], [4.279, 0.222, 23.841], [0.739, 4.381, 20.257], [6.03, 8.238, 22.082], [4.351, 1.689, 20.019], [9.516, 5.515, 21.885], [9.54, 0.557, 19.771], [0.888, 8.465, 18.571], [9.528, 2.989, 22.082], [2.529, 1.516, 23.468], [4.247, 8.384, 18.552], [4.278, 5.471, 23.84], [9.559, 9.614, 18.328], [7.745, 4.495, 20.192], [7.675, 6.962, 19.544], [9.508, 8.359, 12.46], [5.714, 1.533, 17.92], [2.98, 6.253, 15.24], [5.11, 5.772, 15.944], [7.732, 8.445, 16.633], [9.584, 4.435, 18.206], [1.595, 8.68, 16.122], [1.448, 7.374, 14.898], [7.992, 8.537, 18.573], [8.633, 5.662, 12.523], [2.104, 4.807, 16.277], [6.273, 10.462, 16.357], [3.862, 4.052, 16.485], [9.741, 1.806, 18.127], [10.254, 4.635, 10.208], [7.45, 2.013, 16.022], [0.564, 6.126, 15.888], [2.523, 9.786, 18.367], [3.071, 9.84, 15.466], [7.855, 3.003, 18.078], [6.028, 4.322, 18.046], [4.401, 9.155, 16.557]]}, "structure_after_r2SCAN": {"cell_angstrom": [10.5, 10.5, 29.0], "elements": "Si O O O O O O Si O Si O O Si O Si Si O O O O O O O Si O Si Si Si O Si O O Si O Si O O O Si Si O O O O O O Si Si O O O O O O Si Si O O O O O Si Si O O O O Si O Si O Si O Hf Hf O Hf Hf Hf O O Hf Hf O O Hf Hf O Hf O O O O O O O Hf O Hf Hf O O O Hf O O O O O O Hf O O Hf O O O Hf O O O Hf O O O Hf O Hf O O O O O O O Hf Hf O Hf Hf O O O O Tb O O Tb O O O Ti Ti O Ti Tb O O O O O O Ti Tb O O", "tags": "0001010101010001011001101010100111000001011010011110001100101100101111101222212122212212112121222111122122112211111112222221122111212121122121111111111111111111111111", "positions_angstrom": [[4.192, 7.309, 6.224], [10.113, 2.678, 6.9], [5.676, 0.878, 5.102], [3.939, 4.895, 12.183], [7.445, 2.252, 6.608], [3.584, 7.618, 11.814], [2.158, 2.069, 6.379], [6.207, 9.543, 11.103], [2.629, 6.923, 5.997], [7.49, 5.314, 13.61], [1.363, 6.406, 8.325], [1.111, 7.601, 12.698], [7.486, 5.762, 8.559], [6.693, 7.176, 8.446], [5.198, 10.013, 5.922], [8.417, 0.291, 9.74], [8.448, 8.192, 6.358], [7.74, 5.292, 10.073], [9.673, 10.352, 10.761], [10.499, 6.681, 5.957], [5.989, 3.708, 5.235], [3.3, 2.938, 10.573], [2.707, 9.153, 13.797], [3.377, 1.341, 7.175], [7.293, 3.734, 13.34], [1.363, 6.176, 6.697], [7.849, 2.388, 14.092], [5.959, 2.256, 5.985], [7.341, 8.651, 11.805], [1.162, 3.162, 7.061], [6.44, 9.789, 6.943], [1.778, 9.59, 11.171], [0.783, 5.958, 9.796], [4.628, 0.623, 14.565], [8.837, 1.728, 7.205], [5.156, 6.067, 5.865], [8.263, 9.516, 8.761], [6.666, 4.734, 7.605], [5.213, 7.354, 9.063], [3.606, 6.122, 11.198], [4.788, 8.552, 5.318], [5.126, 10.265, 12.096], [4.664, 6.127, 9.952], [4.737, 2.256, 7.085], [7.009, 0.374, 10.495], [1.644, 3.34, 8.616], [6.424, 5.077, 6.011], [5.305, 0.99, 13.159], [9.426, 2.357, 13.852], [2.167, 3.076, 12.985], [8.113, 5.499, 15.114], [8.926, 6.031, 7.875], [8.643, 1.626, 8.813], [3.774, 10.405, 6.591], [3.518, 3.319, 12.146], [9.111, 5.562, 10.884], [4.245, 7.67, 7.822], [7.83, 5.786, 5.51], [5.373, 8.708, 9.971], [1.404, 4.589, 6.374], [0.513, 0.484, 12.924], [0.679, 0.309, 11.369], [8.938, 6.659, 6.365], [8.978, 0.225, 6.593], [6.936, 1.127, 13.467], [2.813, 1.052, 8.672], [2.096, 5.862, 10.67], [2.23, 2.226, 9.636], [1.038, 1.596, 10.498], [2.377, 8.574, 12.328], [10.016, 6.945, 10.445], [8.029, 9.513, 7.151], [5.549, 7.145, 17.502], [9.57, 1.899, 23.008], [4.322, 9.732, 21.908], [0.823, 8.293, 23.432], [6.071, 1.897, 23.009], [0.733, 3.44, 18.098], [9.57, 7.148, 23.007], [4.301, 10.025, 19.756], [2.572, 8.616, 21.615], [7.82, 9.735, 21.911], [2.571, 7.145, 23.004], [4.228, 4.72, 19.534], [0.817, 5.852, 23.374], [0.821, 4.482, 21.906], [9.526, 6.06, 19.296], [7.816, 5.855, 23.381], [2.597, 0.999, 19.322], [0.779, 7.299, 19.564], [7.822, 3.047, 23.435], [9.731, 8.134, 14.344], [6.071, 3.368, 21.619], [6.157, 6.165, 13.644], [7.822, 8.296, 23.435], [4.32, 8.293, 23.433], [7.819, 4.485, 21.909], [0.813, 2.045, 19.629], [9.076, 7.082, 15.841], [6.063, 0.866, 19.35], [7.909, 9.976, 19.798], [2.571, 3.365, 21.614], [4.319, 3.044, 23.433], [0.892, 2.16, 14.198], [7.816, 0.606, 23.383], [9.559, 0.646, 21.424], [4.362, 7.256, 19.709], [4.747, 2.4, 12.614], [0.823, 3.044, 23.432], [2.566, 0.641, 21.422], [2.543, 6.217, 19.37], [2.077, 5.118, 17.657], [2.001, 1.041, 15.322], [4.393, 3.353, 17.918], [7.76, 1.967, 19.295], [2.557, 2.492, 17.85], [6.269, 9.803, 18.007], [0.821, 9.732, 21.907], [9.569, 8.62, 21.62], [6.066, 0.644, 21.423], [0.817, 0.602, 23.376], [4.321, 4.482, 21.906], [2.567, 5.891, 21.422], [2.628, 7.637, 17.902], [9.699, 7.531, 17.694], [6.071, 7.145, 23.008], [6.065, 5.894, 21.421], [6.008, 6.013, 19.196], [0.922, 10.025, 19.727], [1.024, 3.58, 15.69], [4.321, 0.602, 23.379], [0.773, 4.736, 19.771], [6.072, 8.618, 21.62], [4.382, 2.061, 19.59], [9.558, 5.895, 21.422], [9.57, 0.93, 19.297], [0.913, 8.779, 18.124], [9.57, 3.369, 21.62], [2.571, 1.896, 23.006], [4.345, 8.683, 18.18], [4.32, 5.851, 23.378], [9.579, 9.957, 17.89], [7.79, 4.832, 19.725], [7.729, 7.306, 19.173], [9.396, 8.387, 12.273], [5.69, 1.829, 17.466], [2.912, 6.541, 14.923], [5.095, 6.158, 15.602], [7.73, 8.584, 16.283], [9.606, 4.84, 17.712], [1.346, 8.879, 15.953], [1.334, 7.591, 14.646], [8.033, 8.852, 18.18], [8.681, 5.823, 12.434], [2.146, 5.008, 15.864], [6.303, 10.69, 15.956], [3.887, 4.314, 15.985], [9.769, 2.157, 17.645], [10.321, 4.652, 10.238], [7.504, 2.229, 15.651], [0.506, 6.242, 15.532], [2.642, 10.187, 17.7], [2.896, 10.017, 15.556], [7.882, 3.38, 17.587], [6.013, 4.658, 17.585], [4.48, 9.191, 16.136]]}, "notes_on_the_results": {"known_limit": "Where our DFT code holds a lanthanide's 4f shell in the core, it uses pslibrary's PAW files with an added f projector. That projector was set by agreement with VASP, so a repeat in VASP isn't wholly independent. "}, "run_times": ["melt and quench of 2 cells with the learned potential PET-MAD, 64 runs (166 atoms): 2,041 to 7,983 s each on 4 vCPUs (AMD EPYC, Intel Xeon).", "r²SCAN relaxation in our DFT code, 128 runs (166 atoms): 125 to 1,268 s each on 16 vCPUs (AMD EPYC, Intel Xeon).", "HSE06 single point in our DFT code, 4 runs (166 atoms): 578 to 921 s each on 16 vCPUs (AMD EPYC, Intel Xeon)."]}